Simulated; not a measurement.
{"formula": "NaInW2O8", "space_group": "P2/c", "property": "surface energy and band edges", "of": {"face": "(1 1 0)", "termination": "half a plane of O, with half a plane of O at 1.19 Å, WO at 1.53 Å, In at 2.10 Å, half a plane of O at 2.38 Å and 2 O at 2.47 Å beneath it as cut"}, "method": {"name": "r²SCAN on a slab, with HSE06 for the band edges that are marked so", "program": "dft", "known_error": "In our tests on ten faces, ionisation energies were on average 0.4 eV off in HSE06 and 0.8 in r²SCAN, and up to 1.1 and 1.7 too low (MgO), and seven faces' affinities 0.3 and 0.4 eV off on average, and up to 0.9 and 1.2; the surface energy is untested."}, "notes": ["The cut isn't flat, but goes round some atoms.", "The cut breaks 10.2 Na–O (2.33 to 2.41 Å) and 6.8 In–O (2.29 Å) bonds per nm², for the two new faces together.", "The slab is bare and stoichiometric. A learned potential (PET-OMat) chose its cut and starting positions, from which r²SCAN relaxed it, with its middle held. A reconstruction may have been missed.", "The values leave out spin–orbit coupling.", "The remaining notes are on the crystal's structure and ground state.", "In a wide-gap oxide of Ti, V, Nb, Ta, Mo or W, the gap in r²SCAN is typically 0 to 15% below the measured edge of absorption, by our tests."], "structure": {"cell": {"a": 10.077, "b": 5.835, "c": 5.037, "beta": 90.96}, "sites": [["Na", "2e", 0, 0.1829, 0.25], ["In", "2f", 0.5, 0.1859, 0.25], ["W", "4g", 0.2545, 0.3213, 0.7529], ["O", "4g", 0.1405, 0.1298, 0.621], ["O", "4g", 0.1652, 0.4063, 0.059], ["O", "4g", 0.3663, 0.3949, 0.4506], ["O", "4g", 0.3823, 0.1237, 0.8959]], "relaxed_in": "r²SCAN", "starting_structure": "a measured one from the Crystallography Open Database", "slab": {"atoms": 96, "thickness_A": 20.2, "surface_cell": {"a": 5.04, "b": 11.64, "gamma": 89.2}}}, "values": {"surface_energy_J_per_m2": 0.56, "ionisation_energy_eV": 8.19, "electron_affinity_eV": 4.47, "ionisation_energy_hse06_eV": 8.98, "electron_affinity_hse06_eV": 4.2, "gap_at_face_eV": 3.71, "tensile_surface_stress_averaged_over_directions_N_per_m": 0.4, "outer_atoms_move_out_from_slab_middle_A": {"O": 0.04}}, "ground_state": {"method": "r²SCAN", "program": "dft", "energy_above_hull_meV_per_atom": 0, "magnetic_order": "none"}, "run_times": {"this_property": ["The learned potential PET-OMat, first guess at the structure, which DFT may not use (24 atoms): 12 s on 4 vCPUs (Intel Xeon).", "The learned potential PET-OMat, screening and relaxations of candidate slabs, 4 runs: from 2.1 min (at most 128 atoms, 1 face) to 8.8 min (at most 128 atoms, 14 faces) on 16 vCPUs, summing to 20 min.", "r²SCAN relaxation in a fixed cell, 6 runs (cell with vacuum): from 31 s (48 atoms, 12 k-points, 5 steps) to 81 s (96 atoms, 8 k-points, 6 steps) on 16 vCPUs, summing to 4.8 min.", "r²SCAN single point, 8 runs (cell with vacuum): from 13 s (72 atoms, 8 k-points) to 48 s (72 atoms, 16 k-points) on 16 vCPUs, summing to 3.9 min.", "r²SCAN single point, 4 runs: from 13 s (24 atoms, 40 k-points) to 47 s (48 atoms, 6 k-points, cell with vacuum) on 4 vCPUs, summing to 98 s.", "r²SCAN single point with band energies, 3 runs (cell with vacuum): from 75 s (72 atoms, 8 k-points, bands at 22 k-points) to 2.1 min (96 atoms, 8 k-points, bands at 22 k-points) on 16 vCPUs (Intel Xeon), summing to 5.2 min.", "r²SCAN single point with band energies, 2 runs (24 atoms, bands at 1 k-point): 5 s (18 k-points) and 6 s (24 k-points) on 4 vCPUs (AMD EPYC).", "HSE06 single point with band energies (24 atoms, 18 k-points, bands at 7 k-points): 36 s on 16 vCPUs (Intel Xeon).", "HSE06 single point, 3 runs (cell with vacuum): from 86 s (48 atoms, 6 k-points) to 4.9 min (72 atoms, 6 k-points) on 16 vCPUs (Intel Xeon), summing to 8.7 min.", "Together these used 12 vCPU-hours.", "These runs were for 3 cuts of its faces together."]}}